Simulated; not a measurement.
{"step": "CH3NH* → CH3N* + H*", "face": "HfSi(210)", "about": "Part of a network of reactions for the thermal atomic layer deposition of HfSi on itself. The slab was cut from the crystal at rev-vdW-DF2's lattice (a = 6.878, b = 3.778, c = 5.234 Å), and is 6.0 Å thick, with its lowest 42% of atoms held and Si outermost. In rev-vdW-DF2 it had the lowest surface energy of 39 endings of 9 low-index faces that aren't polar, each in its smallest cell, at chemical potentials midway between those of the film's equilibria with its two neighbouring solids. In rev-vdW-DF2's tests of this slab with Cl, CO and an adatom, a finer k-mesh than the energies' moved an energy of adsorption by up to 0.004 eV (0.2%), a wider cell (where the site was the same) by 0.009 eV (0.5%), and more held layers by 0.07 eV (4.1%), where the percentages are of those energies' mean size.", "method": "Plane-wave PAW DFT in our DFT code. rev-vdW-DF2 made the structures and vibrations, from starts that learned potentials proposed, and r²SCAN+rVV10, optB88-vdW and RPBE are single points on those structures. optB88-vdW is close kin to rev-vdW-DF2, so their agreement shows little, and RPBE has no dispersion, so it binds large fragments too weakly. A star marks what is adsorbed. Each fragment is alone in its cell on a clean face, where a film that grows is crowded and rough. Energies are electronic, with no zero-point energy unless they say so. The slab is Hf24Si24, with its lowest 20 atoms held, in a cell of 1.07 nm² by 22.5 Å, with a dipole correction. Its k-mesh is 2×2 shifted for structures and 3×3 for energies, which are extrapolated from a Gaussian smearing of 0.2 eV. Each energy had a search for lower electronic states. rev-vdW-DF2's also tested for a magnet, and the other methods have spin only where it found one. Wavenumbers are with the slab held still, so by the reduced mass the stretch of a bond to one of its atoms is too low, by up to about half where that atom is much the lighter. Reactants and products are each at their lowest found, and apart, from runs that aren't among those timed here. Atoms count as bonded within 1.22 times the sum of their covalent radii plus 0.1 Å, and hollows of different stacking aren't told apart.", "search": "The learned potential PET-MAD began 18 scans and 40 guesses with the bonds half made, and refined the lowest, which it also tried at 24 other places. Another learned potential climbed from 32 copies of the lowest tops. DFT tried 4 of the lowest paths, and a lower one may exist. Moves between sites and conformers are taken to be faster than the step. One calculator jumped between all these structures, which is the likely cause of any warning on its trajectory's energy.", "known_errors": ["Against 15 barriers of small molecules on Ru, Rh, Ir and NiAl, derived from measurements (three are those of functionals that match molecular beams, one of them RPBE), the mean absolute error was 0.41 eV (46% of the mean size) in rev-vdW-DF2, 0.50 (55%) in r²SCAN+rVV10, 0.35 (39%) in optB88-vdW and 0.16 (18%) in RPBE. On average rev-vdW-DF2 put the 7 from the gas 0.56 eV (77%) too low, the 5 splittings on the surface 0.29 eV (31%) too low and the 3 recombinations 0.28 eV (22%) too high. In rev-vdW-DF2, 29 differences between them of over 0.2 eV (0.87 on average) were 58% off, and 86% had the right sign. So rev-vdW-DF2 missed our pass mark (0.2 eV and 25%, with differences under 50% off and 85% right in sign). RPBE met it. Trends between faces are barely tested. No measured case had a halogen, a precursor or a large ligand, or was on Mo or a silicide.", "A random 162 steps were searched again on PET-MAD alone, about three times as hard and from another seed. In rev-vdW-DF2 its top was over 0.1 eV lower (about 14% of a typical barrier) in 24, and that much higher in 11. Only 10 of the lower ones were converged saddles that lead to the products, and those were at most 0.5 eV lower.", "As a test of the program alone, VASP made r²SCAN+rVV10 single points on the same structures for 1099 steps of smaller fragments without spin. Its barriers differed from our DFT code's by a mean 0.004 eV (0.6% of their mean size), and by at most 0.03."], "outcome": "The top is a saddle that was converged on DFT's forces, with a negative curvature along its mode. DFT relaxations from its two sides gave the structures before and after it. Those could stop at 0.05 eV/Å, so either may be a shelf and no true minimum.", "top_above_the_reactants_eV": {"rev-vdW-DF2": 0.77, "r²SCAN+rVV10": 0.85, "optB88-vdW": 0.82, "RPBE": 0.97, "range": "0.20 eV, 23% of their mean size (0.08 eV without RPBE)"}, "reaction_energy_eV": {"rev-vdW-DF2": -0.64, "r²SCAN+rVV10": -0.66, "optB88-vdW": -0.65, "RPBE": -0.42, "range": "0.24 eV, 41% of their mean size (0.02 eV without RPBE)", "signs": "agree"}, "rates": {"about": "By transition-state theory, at kT/h over the highest in free energy of the top and the two sides, with no tunnelling, diffusion or count of equivalent paths. Where two fragments meet, a constant is per site, and is to be multiplied by both coverages. The adsorbate's atoms vibrate harmonically on a rigid slab, with imaginary modes and those under 50 cm⁻¹ raised to that, which understates the entropy of what is loosely bound.", "°C": [200, 300, 400], "forward": {"rev-vdW-DF2_zero_point_change_to_the_top_eV": -0.18, "rev-vdW-DF2_prefactor_over_the_top_at_300_°C_per_s": "8.8e+12", "log10_rate_constant_per_s": {"rev-vdW-DF2": [6.6, 7.8, 8.6], "r²SCAN+rVV10": [5.8, 7.1, 8.1], "optB88-vdW": [6.1, 7.3, 8.2], "RPBE": [4.5, 6.0, 7.1], "range": [2.1, 1.8, 1.5], "range_without_RPBE": [0.8, 0.7, 0.5]}}, "backward": {"rev-vdW-DF2_zero_point_change_to_the_top_eV": -0.03, "rev-vdW-DF2_prefactor_over_the_top_at_300_°C_per_s": "9.8e+12", "log10_rate_constant_per_s": {"rev-vdW-DF2": [-1.9, 0.8, 2.6], "r²SCAN+rVV10": [-2.8, 0.0, 1.9], "optB88-vdW": [-2.5, 0.3, 2.2], "RPBE": [-1.7, 0.9, 2.8], "range": [1.1, 0.9, 0.9], "range_without_RPBE": [0.9, 0.8, 0.7]}}}, "in_rev-vdW-DF2": {"apart": {"CH3NH*": "N to 1 Hf and 1 Si", "CH3N*": "N to 2 Hf and 1 Si", "H*": "H to 2 Hf"}, "along_the_path": {"before": {"eV_against_the_top_on_the_structures_mesh": -0.46, "parting_N5–H6_Å": 1.04, "bonded": "C to 1 Hf; H to 1 Hf; N to 2 Hf and 1 Si"}, "top": {"eV_against_the_top_on_the_structures_mesh": 0.0, "parting_N5–H6_Å": 1.38, "bonded": "N to 2 Hf and 1 Si; H to 1 Hf"}, "after": {"eV_against_the_top_on_the_structures_mesh": -1.45, "parting_N5–H6_Å": 2.64, "bonded": "N to 2 Hf and 1 Si; H to 2 Hf"}}, "at_the_top": {"bonds_to_the_slab_Å": {"N5–Si(s)": [1.82], "N5–Hf(s)": [2.35, 2.37], "H6–Hf(s)": [1.96]}, "own_bonds_Å": {"C1–H2": 1.1, "C1–H3": 1.1, "C1–H4": 1.1, "C1–N5": 1.48}, "bader_charge_e": -1.2, "bader_charges_e": {"C1": 0.3, "H2": 0.01, "H3": 0.01, "H4": 0.02, "N5": -1.53, "H6": -0.02}, "work_function_eV": {"clean": 4.4, "with_it": 3.98}, "d_band_centre_of_the_bonded_atoms_when_clean_eV": 1.42, "largest_move_of_a_slab_atom_Å": 0.33, "wavenumbers_cm-1": "1265i 117 133 144 286 371 490 754 1022 1093 1107 1395 1429 1441 1535 2900 2964 2990", "structure_Å": "C1 0.00 0.00 2.30; H2 0.65 0.73 2.81; H3 0.21 -1.00 2.72; H4 -1.05 0.26 2.50; N5 0.25 0.00 0.84; H6 0.84 1.24 0.66; Hf(s) -0.34 1.51 -0.88; Hf(s) -0.89 -1.63 -0.39; Si(s) 1.67 -0.82 0.04"}}, "run_times": ["a search for a fragment's poses with the learned potential PET-MAD (54 atoms): 170 s on 16 vCPUs (Intel Xeon).", "a search for a step's saddles with the learned potential PET-MAD (54 atoms): 604 s on 16 vCPUs (AMD EPYC).", "rev-vdW-DF2 search for a saddle and its ends in our DFT code, with the learned potential PET-MAD choosing the steps, 2 runs (54 atoms): 249 to 942 s each on 16 vCPUs (AMD EPYC, Intel Xeon).", "rev-vdW-DF2 relaxation of a slab in our DFT code (48 atoms): 69 s on 16 vCPUs (Intel Xeon).", "rev-vdW-DF2 single point on a slab in our DFT code, with a search for lower electronic states, 3 runs (48 to 54 atoms): 25 to 419 s each on 16 vCPUs (Intel Xeon).", "r²SCAN+rVV10 single point on a slab in our DFT code, with a search for lower electronic states, 2 runs (48 to 54 atoms): 90 to 110 s each on 16 vCPUs (AMD EPYC).", "optB88-vdW single point on a slab in our DFT code, with a search for lower electronic states, 2 runs (48 to 54 atoms): 50 to 147 s each on 16 vCPUs (AMD EPYC, Intel Xeon).", "RPBE single point on a slab in our DFT code, with a search for lower electronic states, 2 runs (48 to 54 atoms): 24 to 41 s each on 16 vCPUs (AMD EPYC, Intel Xeon).", "searches for saddles and their ends with a learned potential, and not DFT (54 atoms): 17 s on one shared H100.", "rev-vdW-DF2 force constants of an adsorbate by finite differences in our DFT code (54 atoms): 530 s on 16 vCPUs (Intel Xeon)."]}